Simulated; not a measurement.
{"formula": "Y2RhAl3", "space_group": "P6_3/mmc", "property": "relaxed structure and formation energy", "method": {"name": "r²SCAN", "program": "dft", "known_error": "On alloys and other crystals with few anions or none in our tests, it missed measured formation enthalpies by 0.05 eV per atom and volumes by 1.5% on average. Its competing phases and elements may have used any of our builds. Put on one zero, their energies agreed within 0.13 meV per atom in nine of ten, but about one magnetic run in fifty ended in another state."}, "notes": ["A learned potential took the relaxation's first steps, and DFT finished it. No distortion of lower symmetry was looked for, except any that an order of spins or orbitals brings, so the crystal may be unstable against one.", "The hull is built from a list of measured and predicted phases of these elements, in the same method. Most of those were relaxed by a learned potential and then loosely by DFT, which in a few left the potential's cell as it was.", "In our tests the cohesive energies of 22 transition metals missed by 0.4 eV per atom on average, and a compound carries its elements' errors in proportion.", "The states at the Fermi level are averaged over about 0.1 eV.", "The formation energy is relative to hcp Y (ferromagnetic in r²SCAN, unlike the real metal; the moments lower that metal by about 40 meV per Y atom), fcc Rh and fcc Al.", "Our list of phases has no other structure of this formula, so none was compared."], "structure": {"cell": {"a": 5.524, "c": 8.719}, "sites": [["Y", "4f", "1/3", "2/3", 0.0562], ["Rh", "2a", 0, 0, 0], ["Al", "6h", 0.8367, 0.6734, 0.25]], "relaxed_in": "r²SCAN", "before_relaxation": {"source": "a calculated one from the Alexandria database", "space_group": "P6_3/mmc", "cell": {"a": 5.545, "c": 8.746}, "sites": [["Y", "4f", "1/3", "2/3", 0.0558], ["Rh", "2a", 0, 0, 0], ["Al", "6h", 0.8361, 0.6722, 0.25]]}}, "values": {"formation_energy_eV_per_atom": -0.781, "energy_above_hull_meV_per_atom": 0, "cohesive_energy_eV_per_atom": 4.86, "band_gap_eV": 0.0, "states_at_fermi_level_per_eV_per_atom": 0.54, "unenhanced_sommerfeld_coefficient_mJ_per_K2_per_mol_of_atoms": 1.27, "density_g_per_cm3": 5.21, "volume_Å3_per_atom": 19.2, "magnetic_order": "none", "dimensions_of_bonding": 3, "is_polar": false, "nearest_neighbours_Å": {"Rh–Al": 2.68, "Y–Al": 3.13}, "neighbours": {"Y": "9 Al (3 at 3.13 and 6 at 3.24 Å), 3 Rh at 3.23 Å and 4 Y (3 at 3.34 and 1 at 3.38 Å)", "Rh": "6 Al at 2.68 Å and 6 Y at 3.23 Å [icosahedron]", "Al": "2 Rh at 2.68 Å, 4 Al (2 at 2.71 and 2 at 2.82 Å) and 6 Y (2 at 3.13 and 4 at 3.24 Å) [icosahedron]"}, "lowest_mixture_of_other_formulas": [{"formula": "YAl2", "space_group": "Fd-3m", "share_of_atoms": 0.5, "formation_energy_eV_per_atom": -0.581, "structure_is_from": "the Materials Project"}, {"formula": "YRhAl", "space_group": "Pnma", "share_of_atoms": 0.5, "formation_energy_eV_per_atom": -0.956, "structure_is_by_analogy": true}], "energy_above_that_mixture_meV_per_atom": -12}, "notes_on_the_results": {"notes": ["The relaxed crystal is itself among the listed phases, one from Alexandria.", "No lower state came from starting with parallel or opposed spins."]}, "run_times": {"relaxation_and_ground_state": ["The learned potential PET-MAD, first guess at the structure, which DFT may not use (12 atoms): 13 s on 4 vCPUs (AMD EPYC).", "r²SCAN single point, 10 runs (12 atoms): from 7 s (196 k-points, light settings) to 25 s (196 k-points, spin-polarised, light settings) on 4 vCPUs (AMD EPYC), summing to 2.5 min.", "r²SCAN single point, 2 runs (24 atoms, 96 k-points, spin-polarised, light settings): 22 to 25 s each on 16 vCPUs (AMD EPYC).", "r²SCAN relaxation (12 atoms, 245 k-points, 5 steps): 7 s on 16 vCPUs (AMD EPYC).", "r²SCAN single point with band energies (12 atoms, 245 k-points, bands at 95 k-points): 7 s on 16 vCPUs (AMD EPYC).", "Together these used 27 vCPU-minutes."]}}